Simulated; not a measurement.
{"formula": "RbKZn2Cl6", "space_group": "C2/c", "property": "Bader charges", "method": {"name": "r²SCAN+rVV10, with Bader's analysis of the density", "program": "our DFT code", "known_error": "In our tests on over 100 crystals, our DFT code's and VASP's mean charges of an element differed by 0.01 e in the median, and by about 0.3 e at most, in perchlorates, where our DFT code's match a calculation with all the electrons."}, "notes": ["A Bader charge is not an oxidation state: in a salt it's usually smaller, and in an alloy it also counts how the atoms share the space.", "Our own script averages the atoms' charges, and gives any maximum of the density on a bond between two like atoms of a non-metal or metalloid to those atoms.", "The remaining notes are on the crystal's structure and ground state.", "The gap of a halide in r²SCAN+rVV10 is typically 25 to 35% too narrow, by our tests."], "caution": "The crystal's structure or ground state is in some doubt; see the notes after the results.", "values": {"mean_charges_e": {"Rb": 0.88, "K": 0.88, "Zn": 1.18, "Cl": -0.69}, "mean_basin_volumes_Å3": {"Rb": 28.0, "K": 21.5, "Zn": 11.7, "Cl": 32.8}}, "structure": {"cell": {"a": 10.196, "b": 13.789, "c": 9.423, "beta": 106.56}, "sites": [["Rb", "4e", 0, 0.0501, 0.25], ["K", "4e", 0, 0.5849, 0.25], ["Zn", "8f", 0.1636, 0.3472, 0.3929], ["Cl", "8f", 0.0525, 0.3727, 0.0973], ["Cl", "8f", 0.2139, 0.0157, 0.5796], ["Cl", "8f", 0.2459, 0.2934, 0.6644]], "relaxed_in": "r²SCAN+rVV10", "starting_structure": "a calculated one from the Alexandria database"}, "ground_state": {"method": "r²SCAN+rVV10", "program": "our DFT code", "energy_above_hull_meV_per_atom": 46, "magnetic_order": "none"}, "notes_on_the_results": {"notes": ["The basins leave out 15% of the cell, where the density is under 0.001 electrons per bohr³.", "The remaining notes are on the crystal's structure and ground state.", "The crystal's relaxation moved far from the starting structure."]}, "run_times": {"this_property": ["Our DFT code, r²SCAN+rVV10 single point with Bader charges (20 atoms, 64 k-points): 25 s on 16 vCPUs (Intel Xeon)."]}}